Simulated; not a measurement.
{"formula": "SrPd2Sb", "space_group": "Pnma", "property": "optical response and colour of a metal", "method": {"name": "r²SCAN", "program": "dft", "known_error": "In our tests on 21 metals, its reflectance near 633 nm missed the measured one by 4 percentage points in the median, but by 19 to 28 in copper, TiN and AuAl₂, and in an earlier test by 38 in VN."}, "notes": ["The spectrum is that of independent particles, without local fields or spin–orbit coupling. The free electrons' damping isn't calculated, but taken as 0.1 eV. The transitions between bands are smeared by 0.1 eV, and their lifetimes, which would smooth peaks and dips, are left out.", "A reflectance is a flat surface's at normal incidence, and the colour is that of its mirror reflection in daylight. They and ε are means over polarisations. The film is free-standing and has that mean ε, and the sunlight is AM1.5G. The sphere is far smaller than the wavelength, and a value for a range is a mean over photon energy.", "The lowest plasmon is taken as the first energy at which ε₁ rises through zero with an ε₂ under 2, or under 5 if that zero is sharp. The strongest peak of energy loss can lie far higher. Over 8 eV ε₁ often grazes zero, so the plasmon can be many eV wide, and another zero could have counted. Its energy hasn't been tested against measurement."], "caution": "The crystal's structure or ground state is in some doubt; see the notes after the results.", "values": {"unscreened_plasma_energy_of_free_electrons_eV": 2.53, "least_unscreened_plasma_energy_over_polarisations_eV": 2.08, "polarisation_of_plasmon_and_onset": "along b", "lowest_plasmon_eV": 11.32, "interband_onset_eV": null, "reflectance_percent": {"450 nm": 47, "550 nm": 49, "633 nm": 47, "650 nm": 47}, "permittivity_at_633_nm": {"ε1": 6.7, "ε2": 17}, "interband_ε2": {"0.5 eV": 13, "0.75 eV": 16, "1 eV": 16, "1.25 eV": 15, "1.5 eV": 15, "2 eV": 17, "3 eV": 11, "5 eV": 5.0}, "colour_CIELAB": {"L*": 75, "a*": -3, "b*": 1, "C*": 3}, "sunlight_absorbed_by_an_opaque_piece_percent": 53, "daylight_through_a_10_nm_film_percent": 25, "width_of_hyperbolic_range_eV": 0.0, "absorption_of_a_small_sphere_in_water_um2_per_um3": {"400 to 700 nm": 16, "700 to 1350 nm": 5.3}, "mean_interband_ε2_from_800_to_2500_nm": 15}, "structure": {"cell": {"a": 7.846, "b": 7.137, "c": 6.443}, "sites": [["Sr", "4c", 0.0189, 0.25, 0.1588], ["Pd", "8d", 0.1681, 0.0532, 0.5758], ["Sb", "4c", 0.3669, 0.25, 0.838]], "relaxed_in": "r²SCAN", "starting_structure": "a calculated one from the Alexandria database"}, "ground_state": {"method": "r²SCAN", "program": "dft", "energy_above_hull_meV_per_atom": 13, "magnetic_order": "none"}, "notes_on_the_results": {"notes": ["The free electrons' plasma energy is 2.53 eV (2.2 along a, 3.1 along b and 2.1 along c). The plasmon is given for light polarised along b, where the crystal conducts best. That polarisation's ε₁ first rises through zero at 0.73 eV, but with an ε₂ of 21 that is too damped to count as a plasmon. The lowest zero that is sharp, or has little loss, is the plasmon at 11.32 eV.", "Up to 8 eV, the mean ε₂ of the transitions between bands has a local peak of 18 at 2.2 eV. For light polarised along b, the ε₂ of the transitions between bands is already over 1 at 0.3 eV, the lowest energy that is looked at, so no onset is given. A clear window, in which it stays under 1 just above the plasmon, is looked for only where the plasmon lies under 5 eV.", "The absorption of a small sphere of it in water has no strong, clear peak between 0.5 and 5 eV, but rises to 62 μm² per μm³ by 5 eV. The sphere's plasmon needs ε₁ near −3.5 and a small ε₂.", "From 2.48 eV to 5.07 eV, ε₁ is negative for one polarisation and positive for another, and that is the widest of several such stretches. But to count as hyperbolic it has to be larger in size than ε₂ in both, and no such range is 0.05 eV wide. Within that stretch it comes nearest at 3.36 eV, where ε is −0.36 + 8.0i along a, −2.0 + 7.6i along b and 1.6 + 8.0i along c.", "The remaining notes are on the crystal's structure and ground state.", "The crystal lies 13 meV per atom above another structure of this formula, one built by analogy with a form of SrPd₂Ge, in space group Pna2_1."]}, "run_times": {"this_property": ["r²SCAN single point with independent-particle optics (16 atoms, 160 k-points, 80-point k-mesh for the optics, 286 bands, k·p interpolation between the k-points): 4.5 min on 4 vCPUs (Intel Xeon)."]}}